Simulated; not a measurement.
{"formula": "Ca2ScTaN4", "space_group": "P2/m", "property": "elastic stiffness", "method": {"name": "r²SCAN, from the stresses under strains of about 1% with the atoms relaxed, at 0 K", "program": "dft", "known_error": "In our tests of r²SCAN on semiconductors and insulators without moments, the bulk modulus was typically 6% from the measured one (167 crystals), and the shear modulus 4%, mostly too high (57). The strained cells have tetrahedra with Blöchl's correction."}, "notes": ["The constants are the independent ones, in Voigt's notation, with x along a and y in the plane of a and b.", "The first three moduli are a polycrystal's, as Hill's means of Reuss's and Voigt's bounds, and they give the sound speeds and the Debye temperature. The hydrostatic bulk modulus is a single crystal's, in the limit of zero pressure. The minimum conductivity is Cahill's estimate of what vibrations alone would carry in the same solid fully disordered, at high temperature, and isn't the crystal's.", "An elastically stable crystal can still have unstable vibrations.", "The values leave out spin–orbit coupling."], "caution": "The crystal's structure or ground state is in some doubt; see the notes after the results.", "structure": {"cell": {"a": 5.597, "b": 3.223, "c": 5.823, "beta": 108.54}, "sites": [["Ca", "1a", 0, 0, 0], ["Ca", "1e", 0.5, 0.5, 0], ["Sc", "1f", 0, 0.5, 0.5], ["Ta", "1g", 0.5, 0, 0.5], ["N", "2m", 0.2542, 0, 0.7099], ["N", "2n", 0.2752, 0.5, 0.2894]], "relaxed_in": "r²SCAN", "starting_structure": "a calculated one from the Alexandria database"}, "values": {"bulk_modulus_GPa": 183, "shear_modulus_GPa": 139, "young_modulus_GPa": 333, "poisson_ratio": 0.2, "elastically_stable": true, "elastic_constants_GPa": {"C11": 384, "C12": 85.9, "C13": 79.4, "C22": 392, "C23": 77.1, "C33": 384, "C44": 130, "C55": 121, "C66": 144, "C15": -2.0, "C25": 7.6, "C35": -4.2, "C46": 3.0}, "density_g_per_cm3": 6.04, "hydrostatic_bulk_modulus_GPa": 183, "bulk_modulus_bounds_GPa": [183, 183], "shear_modulus_bounds_GPa": [139, 140], "universal_anisotropy_index": 0.05, "bulk_over_shear_modulus": 1.31, "young_moduli_along_x_y_z_GPa": [355, 363, 358], "linear_compressibilities_along_x_y_z_per_TPa": [1.82, 1.78, 1.87], "longitudinal_sound_speed_km_per_s": 7.81, "transverse_sound_speed_km_per_s": 4.81, "mean_sound_speed_km_per_s": 5.3, "debye_temperature_K": 681, "minimum_lattice_thermal_conductivity_W_per_m_K": 1.8}, "ground_state": {"method": "r²SCAN", "program": "dft", "energy_above_hull_meV_per_atom": 24, "magnetic_order": "none"}, "notes_on_the_results": {"notes": ["The remaining notes are on the crystal's structure and ground state.", "In r²SCAN, a gap as narrow as this crystal's is often half the real one, or less."]}, "run_times": {"this_property": ["r²SCAN relaxation in a fixed cell for the elastic constants, 8 runs (8 atoms, 3,024 k-points): from 21 s (3 steps) to 53 s (4 steps) on 16 vCPUs (AMD EPYC), summing to 5.0 min."]}}